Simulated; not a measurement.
{"film": "amorphous Ga–Zn oxide (Ga:Zn = 5:1)", "defect": "one added H", "method": "Plane-wave PAW DFT in VASP 6.6.1, with the potentials In_d, Ga_d_GW, Zn, O and H, at 450 eV, in a periodic amorphous cell of about 72 metal atoms, made self-consistent at the one k-point (¼, ¼, ¼). Each run begins with a rough one in PBEsol, which in a charged cell gives a BRMIX warning, as it starts from neutral atoms. Every run is a single point at a structure that r²SCAN relaxed in our DFT code, in a cell that a learned potential had quenched. A defect's structure is a minimum from a search about one site. It needn't be the lowest there, nor its charge the stable one. The cell has one defect for about 100 O, and a uniform background cancels any charge. Its O are matched to the perfect film's by the least movement, which also names any vacant site, and a distance from the defect is from the nearest of that site and its H. r²SCAN and LAK are meta-GGAs, and HSE06 is a screened hybrid. A shift is a core electron's binding energy, as XPS sees it, less its element's mean in the perfect cell. An initial-state shift has no hole, and is that of the depth of r²SCAN's 1s level, for the metals too. A shift with the hole comes from the cost in total energy of taking an electron from one atom's O 1s, In 3d, Ga 2p or Zn 2p shell and out of the cell, while the valence electrons relax, without spin, and the atoms and the other core electrons are held. That cost less the 1s level's depth is set against its mean over eight O, or two atoms of that metal, drawn at random from the perfect cell, and the difference is added to the initial-state shift. A defect's cell is aligned with the perfect one on the levels of the half of the atoms that lie furthest from the defect. The atoms described are any hydroxyl's O, the nearest metal to any H on metal and, where electrons are trapped, the nearby metal or pair of metals whose spheres gain most s electrons in r²SCAN. Beside an H, those must also match the metals that hold the electrons in our DFT code. If that leaves no O or no metal, the most changed one is added, which is that within 4 Å whose 1s level the defect moves most, up or down. In, Ga and Zn count as bonded to O within 2.65, 2.35 and 2.5 Å, and to H within 2.45, 2.2 and 2.25, and H to O within 1.3.", "film's_making": "The film is modelled by 8 cubic, periodic and stoichiometric cells of 174 atoms, with no surface and no hydrogen of their own. A learned potential cooled each from a melt, at 10 K/ps from 1,900 to 700 K, at no pressure. r²SCAN relaxed the cells to zero pressure, though a cube keeps a shear stress of about 1 GPa, and aged them: it put a vacancy (neutral, and +2) or a proton at each O, or a hydride beside each metal atom, relaxed, undid that and relaxed again, and kept any form that was over 0.04 eV lower with no O–O or metal–metal bond. A wider search can still find lower ones. A sputtered or ALD film isn't made so, and its structure may differ.", "known_errors": "An initial-state shift can have the wrong sign beside a defect: in our first 450 or so defects, r²SCAN's hole added 0.4 to 1.0 eV at a hydroxyl, and took 0.3 to 1.0 eV from a metal with trapped electrons, 0.2 ± 0.1 from a hydride's metal and 0.1 ± 0.2 from an O beside a vacancy. Beside a charged defect that was alone, with no free carriers, the shifts would be roughly 0.2 eV higher for each positive charge and lower for each negative one, which can be 100% of them, and that isn't added. The few drawn atoms leave the zero of the shifts with a hole unsure by about 0.04 eV, or 8% of a shift of 0.5 eV. In five defects' cells, a cutoff of 600 eV or four k-points moved r²SCAN's shifts by at most 0.01 eV, or 2% of their mean size. Between gases, such shifts were within about 5% of those of PySCF with all electrons, though each metal had only two or three gases. No larger cell was tried, and no second code has repeated a film.", "lab_check": "Against hydroxyls' measured O 1s shifts in eight crystalline hydroxides and oxyhydroxides, r²SCAN's were 14% (0.16 eV) off on average, mostly too small, which passes our bar of 25%. LAK's and HSE06's were 12% off. In amorphous InGaZnO₄, ZnGa₂O₄ and ZnAl₂O₄, seven separations of O 1s from a metal's line, less the same in that metal's own oxide, were 92% (0.23 eV) off in r²SCAN, which misses that bar, though the sources themselves scatter by 0.1 to 0.3 eV. The shifts of metal–metal bonds in GaSe and InSe had the right sign and were 33% too small, but are too few for a test. No shift at a vacancy or a hydride was checked.", "series": "XPS shifts: added H atoms in amorphous Ga–Zn oxide (Ga:Zn = 5:1)", "cell": {"name": "cell 1, site 136", "atoms_with_no_defect": "Ga60 Zn12 O102", "side_Å": 12.77, "film's_density_g/cm³": 5.2}, "charge": "−1", "hydrogen_is": "a hydroxyl", "atoms_within_4_Å_of_the_defect_or_described_below,_by_their_numbers_in_this_cell,_xyz_in_Å": "H 174: 0.00 0.00 0.00; O 93: -0.41 0.86 -0.20; O 171: -1.16 -2.02 -0.18; Ga 18: -2.07 0.36 -1.07; Ga 57: 0.89 2.12 -0.72; O 89: 2.39 -0.03 1.45; Zn 60: 0.40 -2.77 0.75; Ga 8: 1.30 1.04 2.38; O 136: -0.46 0.66 2.83; O 155: 2.47 1.27 -1.10; O 87: 0.57 1.19 -2.71; O 120: 1.27 2.53 1.21; O 104: -3.08 1.16 0.36; Ga 44: -1.90 -1.94 -1.96; Ga 48: 1.85 -0.11 -2.81; O 133: 0.12 -2.25 2.56; O 121: 2.25 -2.62 0.19; O 158: 1.55 -1.91 -2.45; Zn 68: -2.72 -1.96 0.90; O 147: -2.30 1.71 -2.35; Ga 35: 3.67 0.98 0.31; Ga 20: -0.92 -1.07 3.55; Ga 4: 3.37 -1.66 1.31; O 126: -2.77 -0.91 2.73", "about_this_form": ["A wider search in r²SCAN has since found a lower form at this site and charge.", "Its H is bonded as at charge +1, and metals nearby trap the two further electrons. Except in Ga-rich films with no In, such forms nearly always lie over their site's form at +1 in HSE06, even with the Fermi level at the conduction edge."], "atoms": [{"line": "O 1s of atom 93", "is": "a hydroxyl's O", "neighbours_(and_how_many_O_each_metal_has)": "Ga at 1.89 Å (5 O), Ga at 1.94 Å (3 O); H at 0.970 Å", "from_the_defect_Å": 0.97, "in_the_perfect_film": "Ga at 1.77 Å (4 O), Ga at 1.79 Å (5 O)", "moved_from_there_Å": 0.35, "initial-state_shift_in_r²SCAN_eV": 0.97, "of_which_the_change_from_the_perfect_film_eV": 2.05, "shift_with_the_hole_eV": {"r²SCAN": 1.66, "LAK": 1.78, "HSE06": 1.68}}, {"line": "Ga 2p of atom 18", "is": "a metal with a share of the trapped electrons", "neighbours": "O at 1.88, 1.93 and 1.94 Å; nearest metal Ga at 2.47 Å", "from_the_defect_Å": 2.36, "in_the_perfect_film": "O at 1.77, 1.84, 1.86 and 1.87 Å; nearest metal Zn at 2.96 Å", "moved_from_there_Å": 0.49, "s_electrons_gained_in_r²SCAN": 0.13, "initial-state_shift_in_r²SCAN_eV": 0.22, "of_which_the_change_from_the_perfect_film_eV": 0.49, "shift_with_the_hole_eV": {"r²SCAN": -0.25, "LAK": -0.24, "HSE06": -0.28}}, {"line": "Ga 2p of atom 44", "is": "a metal with a share of the trapped electrons", "neighbours": "O at 1.87, 1.90 and 1.92 Å; nearest metal Ga at 2.47 Å", "from_the_defect_Å": 3.35, "in_the_perfect_film": "O at 1.79, 1.82, 1.84 and 1.98 Å; nearest metal Ga at 2.77 Å", "moved_from_there_Å": 0.63, "s_electrons_gained_in_r²SCAN": 0.06, "initial-state_shift_in_r²SCAN_eV": -0.05, "of_which_the_change_from_the_perfect_film_eV": -0.2, "shift_with_the_hole_eV": {"r²SCAN": -0.51, "LAK": -0.55, "HSE06": -0.53}}], "other_atoms_within_4_Å": {"columns": "the atom (and its neighbours), its distance from the defect in Å, its initial-state shift in r²SCAN, and the change in that from the perfect film, in eV", "rows": ["O 171 (GaZn2, was Ga2Zn) 2.34 -0.53 -0.91", "Ga 57 (5 O) 2.41 0.34 0.74", "O 89 (Ga3) 2.80 -0.28 0.19", "Zn 60 (4 O) 2.90 -0.79 -0.72", "Ga 8 (4 O) 2.91 0.10 0.13", "O 136 (Ga3) 2.94 0.42 0.16", "O 155 (Ga3Zn) 2.99 0.24 0.15", "O 87 (Ga3) 3.01 -0.06 0.16", "O 120 (Ga3) 3.08 0.24 0.45", "O 104 (Ga3) 3.31 0.39 0.10", "Ga 48 (5 O) 3.37 0.25 0.06", "O 133 (Ga2Zn, was GaZn2) 3.41 -1.04 -0.25", "O 121 (Ga2Zn) 3.46 -0.58 -0.12", "O 158 (Ga3) 3.47 -0.01 -0.01", "Zn 68 (4 O) 3.47 0.20 0.11", "O 147 (Ga3) 3.71 0.19 -0.26", "Ga 35 (5 O) 3.81 -0.22 0.16", "Ga 20 (5 O) 3.82 -0.22 -0.06", "Ga 4 (5 O) 3.98 -0.27 -0.03", "O 126 (Ga2Zn, was Ga3Zn) 4.00 -0.07 0.01"]}, "initial-state_shifts_in_r²SCAN_of_the_cell's_101_O_other_than_a_hydroxyl's": {"mean_change_from_the_perfect_film_of_the_12_within_4_Å_eV": -0.03, "greatest_eV": {"here": 0.92, "at_the_same_sites_in_the_perfect_film": 0.94}, "number_over_+0.8_eV": {"here": 3, "at_the_same_sites_in_the_perfect_film": 3}}, "rough_addition_to_the_shifts_beside_the_defect_if_it_were_alone,_with_no_background_or_free_carriers,_as_a_point_charge_in_the_film's_calculated_static_permittivity_eV": -0.24, "mean_seconds_for_one_hole_on_16_vCPUs,_with_the_last_two_starting_from_r²SCAN's_orbitals": {"the start in PBEsol": 285, "r²SCAN": 383, "LAK": 337, "HSE06": 3284}, "run_times": ["r²SCAN ground state, with core levels and field gradients, in VASP, 2 runs (174 to 175 atoms): 551 to 953 s each on 16 vCPUs (AMD EPYC, Intel Xeon).", "single points with a core hole in r²SCAN, then LAK, then HSE06, in VASP, 3 runs (175 atoms): 3,695 to 4,895 s each on 16 vCPUs (AMD EPYC, Intel Xeon).", "LAK ground state, with core levels and field gradients, in VASP (175 atoms): 749 s on 16 vCPUs (AMD EPYC).", "HSE06 ground state, with core levels and field gradients, in VASP (175 atoms): 3,393 s on 16 vCPUs (Intel Xeon)."]}